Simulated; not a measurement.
{"formula": "Tl2PbIn2Br6", "space_group": "C2/m", "property": "band gap", "method": {"name": "HSE06, without phonons or spin–orbit coupling, but for the values that name the coupling", "program": "dft", "known_error": "In our tests on ten halides of Tl or Pb, HSE06 without spin–orbit coupling missed the measured gap by 0.3 eV on average, either way."}, "notes": ["The change that spin–orbit coupling makes to the gap is from HSE06 made self-consistent with it.", "In our tests on five halides of Tl or Pb, HSE06's gap with the coupling was 0.4 to 1.0 eV narrower than the measured one.", "Coordinates of k are in the reciprocal axes of the conventional cell."], "values": {"band_gap_eV": 2.49, "gap_type": "direct", "valence_top_at": "Γ", "conduction_bottom_at": "Γ", "least_direct_gap_eV": 2.49, "band_gap_with_spin_orbit_eV": 2.28, "least_direct_gap_with_spin_orbit_eV": 2.28}, "structure": {"cell": {"a": 8.464, "b": 12.74, "c": 7.811, "beta": 105.07}, "sites": [["Tl", "4g", 0, 0.3555, 0], ["Pb", "2a", 0, 0, 0], ["In", "4h", 0, 0.1874, 0.5], ["Br", "4i", 0.1969, 0, 0.7214], ["Br", "8j", 0.2172, 0.1661, 0.2159]], "relaxed_in": "r²SCAN+rVV10", "starting_structure": "a calculated one from the Alexandria database"}, "ground_state": {"method": "r²SCAN+rVV10", "program": "dft", "energy_above_hull_meV_per_atom": 63, "band_gap_eV": 2.09, "band_gap_with_spin_orbit_eV": 1.88, "magnetic_order": "none"}, "notes_on_the_results": {"notes": ["The valence bands are as high at the zone-boundary point k = (0, 1, 0), to within 0.01 eV."]}, "run_times": {"this_property": ["HSE06 single point with band energies (11 atoms, 3×3×3 k-mesh, bands at 5 k-points): 29 s on 16 vCPUs (Intel Xeon).", "HSE06 single point (11 atoms, 12 k-points): 7 s on 16 vCPUs (Intel Xeon).", "HSE06+SOC single point (11 atoms, 12 k-points): 75 s on 16 vCPUs (Intel Xeon).", "Together these used 30 vCPU-minutes."]}}